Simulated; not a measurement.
{"formula": "Hg4BeSe5", "space_group": "I-4", "property": "point defect", "of": {"defect": "Li on Be's site"}, "method": {"name": "r²SCAN+rVV10 supercell at one k-point, searched from several starting structures in PBEsol, corrected for its size, and set against HSE06's band edges", "program": "VASP 6.6.1, with our DFT code for the band edges and the permittivity, and pydefect 0.10.1 for the correction", "known_error": "Twenty-four acceptors' levels were 0.26 eV from measured ones on average, and mostly too deep; formation energies were 0.5 eV off for Schottky and Frenkel pairs, nearly all in halides, and a like calculation of neutral oxygen vacancies was 0.8 eV off."}, "notes": ["Charges from +1 to −1 were calculated, in a supercell of 50 atoms whose images lie 11.1 Å apart. There, at one mean-value k-point, away from Γ, VASP relaxed eight defect structures with PBEsol, and then, with r²SCAN+rVV10, the best at each charge that the defect held. A relaxation stops, often at its first step in the second functional, once it is predicted to gain under 4 meV more in the first or 8 meV in the second, and that gain is counted. One that runs out of steps may have up to 50 meV left. The size correction (after Kumagai and Oba) uses a static permittivity of 18.8 to 20.0 by axis, from our DFT code's perturbation theory with r²SCAN. That functional gives this crystal a direct gap of only 0.16 eV, so the permittivity is a rough one, from a coarse k-mesh that avoids the points of high symmetry.", "Only the nearest neighbours are listed, so longer bonds may be left out.", "The remaining notes are on the crystal's structure and ground state.", "With spin–orbit coupling a gap in r²SCAN+rVV10 is usually too narrow, so it needn't be nearer the real one than the gap without."], "caution": "Some of these results are doubtful; see the notes after them.", "values": {"host_band_gap_eV": 0.62, "stable_charges": [0, -1], "transition_levels": [{"charges": "0/-1", "above_valence_band_eV": 0.01, "below_conduction_band_eV": 0.6, "kind": "shallow acceptor"}], "formation_energy_with_fermi_level_at_valence_band_top_eV": {"+1": 0.9, "0": 0.82, "-1": 0.83}, "formation_energy_with_fermi_level_in_mid_gap_eV": 0.53, "growth_for_these_energies": {"favours_the_defect": "most", "chemical_potentials_from_elements_at_0_K_eV": {"Li": -2.13, "Be": -1.89}, "in_equilibrium_with": ["the phases into which the crystal would decompose, in its place", "elemental Se", "solid BeSe from the Materials Project", "solid Li₂Se from the Materials Project"]}}, "structure": {"cell": {"a": 9.336, "c": 5.957}, "sites": [["Hg", "8g", 0.1011, 0.2874, 0.4983], ["Be", "2a", 0, 0, 0], ["Se", "2c", 0, 0.5, 0.25], ["Se", "8g", 0.0843, 0.8201, 0.789]], "relaxed_in": "r²SCAN+rVV10", "starting_structure": "a calculated one, made by putting other elements into a structure from the Materials Project or the Crystallography Open Database and relaxing it with the learned potential PET-OMat"}, "ground_state": {"method": "r²SCAN+rVV10", "program": "our DFT code", "energy_above_hull_meV_per_atom": 35, "magnetic_order": "none"}, "notes_on_the_results": {"notes": ["Aligned by the mean electrostatic potential, HSE06's valence-band top lies 0.24 eV below r²SCAN+rVV10's, and its conduction-band bottom 0.25 eV above r²SCAN+rVV10's, whose gap is 0.12 eV with the supercell's settings. Spin–orbit coupling is left out, and may narrow that gap by up to a few tenths of an eV. Unless it is said below, a deep level stays put while those edges move, so its depth changes by that edge's shift.", "The level (0/−1) is shallow: no deeper state of its hole was found by a search that began in PBEsol, and a hydrogen-like model with a calculated band mass of 0.39 free-electron masses binds it by roughly 0.014 eV. No positive state was found to be stable in the gap (though the crossing (+1/−1) lies only 0.03 eV inside the valence band).", "At a charge of −1, it has 4 Se at 2.42 Å, where Be had 4 Se at 2.24 Å.", "At a charge of +1 it or the atoms near it can rearrange, but the best such structure that was found misses being stable by 0.07 eV where it comes nearest: it has 4 Se at 2.34 to 2.49 Å, where Be had 4 Se at 2.24 Å, and lies 0.6 Å off the site, and 2 Se atoms have moved 0.7 to 0.8 Å off their sites, and two Se have formed a bond of 2.41 Å.", "These energies put the crystal 35 meV per atom above its competing phases of other formulas, so it is taken as level with them, which narrows the chemical potentials' range or fixes them.", "The remaining notes are on the crystal's structure and ground state.", "In r²SCAN+rVV10, a gap as narrow as this crystal's is often half the real one, or less."]}, "run_times": {"this_property": ["Our DFT code, r²SCAN single point, 2 runs (10 atoms): 8 s (32 k-points) and 15 s (160 k-points) on 4 vCPUs (AMD EPYC).", "Our DFT code, r²SCAN single point with band energies (10 atoms, 96 k-points, bands at 91 k-points): 10 s on 16 vCPUs (AMD EPYC).", "Our DFT code, r²SCAN single point with band energies, 2 runs (10 atoms, 96 k-points, bands at 3 k-points): 10 s each on 4 vCPUs (AMD EPYC).", "Our DFT code, HSE06 single point (10 atoms, 81 k-points): 86 s on 16 vCPUs (Intel Xeon).", "Our DFT code, HSE06 single point with band energies (10 atoms, 81 k-points, bands at 3 k-points): 81 s on 16 vCPUs (AMD EPYC).", "Our DFT code, r²SCAN single point with band energies (10 atoms, 81 k-points, bands at 4 k-points): 15 s on 4 vCPUs (Intel Xeon 6975P-C).", "Our DFT code, r²SCAN DFPT permittivity and Born charges with their ground state (10 atoms, 45 k-points): 12 min on 4 vCPUs (Intel Xeon 6975P-C).", "Our DFT code, r²SCAN DFPT Γ-point phonons with their ground state (10 atoms, 45 k-points): 93 min on 4 vCPUs (AMD EPYC).", "pydefect, finite-size charge corrections, 7 runs: 2 to 3 s each on 4 vCPUs, summing to 15 s.", "Its runs, timed or not, include those on the perfect crystal, and any on an element, but not those behind its hull of competing phases."]}}